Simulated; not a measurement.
{"formula": "ScFe3B4", "space_group": "Cmcm", "property": "magnetic ground state among collinear orders", "method": {"name": "r²SCAN", "program": "dft", "known_error": "On metals of V to Ni other than oxides and halides in our tests, it told rightly whether a magnet has a net moment or is an antiferromagnet in 82 of 96, made strong magnets' net moments 14% too large on average, and gave moments to 13 of 22 that have no magnetic order. Its competing phases and elements may have used any of our builds. Put on one zero, their energies agreed within 0.13 meV per atom in nine of ten, but about one magnetic run in fifty ended in another state."}, "notes": ["The moments are spins alone, and a site's is that within a sphere whose radius is about 0.4 of its atom's shortest bond.", "A label such as Fe1 counts that element's sites, in the structure's order.", "r²SCAN puts the magnetic metals Cr, Fe and Co too low in energy beside many of their compounds, so one that has been made can seem unstable, most of all where that element is among its competing phases.", "Plain r²SCAN's moments in the antiferromagnetic metals that we tested were about right where the measured ones are large, but 1 to 2 μB too high where those are about 2 μB or less. Plain r²SCAN also gives moments, small or large, to many metals that have no magnetic order."], "caution": "Some of these results are doubtful; see the notes after them.", "structure": {"cell": {"a": 2.945, "b": 10.803, "c": 9.001}, "sites": [["Sc", "4a", 0, 0, 0], ["Fe", "4c", 0, 0.5022, 0.25], ["Fe", "8f", 0, 0.2869, 0.6077], ["B", "4c", 0, 0.1376, 0.25], ["B", "4c", 0, 0.8657, 0.25], ["B", "8f", 0, 0.3443, 0.118]], "relaxed_in": "r²SCAN", "starting_structure": "a guess, made by putting other elements into another crystal's structure, and relaxing or resizing it with learned potentials"}, "values": {"magnetic_order": "antiferromagnetic", "kind_of_order_is_decided_in_this_method": true, "net_moment_μB_per_formula_unit": 0.0, "site_moments_μB": {"Sc": [0.04, -0.04], "Fe1": [0.55, -0.55], "Fe2": [1.34, -1.34, 1.27, -1.27], "B3": [0.07, -0.07]}, "list_of_orders": [{"order": "the ground state's order (spins opposed in 1/3 of the Fe2–Fe2 pairs at 2.56 Å, half of the Fe1–Fe2 pairs at 2.62 Å, half at 3.68 Å, all of the Fe1–Fe1 pairs at 4.50 Å and none of the Fe2–Fe2 pairs at 5.00 Å)", "energy_meV_per_magnetic_atom": -3.4}, {"order": "spins opposed in 1/3 of the Fe2–Fe2 pairs at 2.56 Å, half of the Fe1–Fe2 pairs at 2.62 Å, half at 3.68 Å, none of the Fe1–Fe1 pairs at 4.50 Å and none of the Fe2–Fe2 pairs at 5.00 Å", "energy_meV_per_magnetic_atom": -3.1}, {"order": "spins opposed in none of the Fe2–Fe2 pairs at 2.56 Å, all of the Fe1–Fe2 pairs at 2.62 Å, all at 3.68 Å, none of the Fe1–Fe1 pairs at 4.50 Å and none of the Fe2–Fe2 pairs at 5.00 Å", "energy_meV_per_magnetic_atom": 0}, {"order": "spins opposed in all of the Fe2–Fe2 pairs at 2.56 Å, half of the Fe1–Fe2 pairs at 2.62 Å, half at 3.68 Å, all of the Fe1–Fe1 pairs at 4.50 Å and all of the Fe2–Fe2 pairs at 5.00 Å", "energy_meV_per_magnetic_atom": 90}]}, "ground_state": {"method": "r²SCAN", "program": "dft", "energy_above_hull_meV_per_atom": 205}, "notes_on_the_results": {"notes": ["By their coarse meshes of k-points, the list's energies can be several meV off.", "Spins are opposed in 1/3 of the Fe2–Fe2 pairs at 2.56 Å and in half of the Fe1–Fe2 pairs at 2.61 Å. The spins form (001) layers 1.3 to 1.9 Å apart, three up and three down.", "This is the lowest state found from 29 collinear starts. The list's distances and energies, per Fe, are from rougher runs with fewer k-points, on the structure relaxed from parallel spins. With the two compared states relaxed and with the full k-points, this state lies 4.6 meV per Fe below the state that parallel spins led to. Some spins of a parallel start turned over by themselves, so there is no relaxed parallel state to compare with. One of the rougher runs did end with its spins parallel (0.2 to 1.0 μB on Fe), at +21 on the list's scale. The list leaves out further states, from +3.6 up."]}}